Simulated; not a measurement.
{"formula": "ScHf4NbSi4", "space_group": "P4/m", "property": "electric field gradients and quadrupole couplings", "method": {"name": "r²SCAN", "program": "dft", "known_error": "In our tests on 74 crystals, none a known magnet or with a U, 83 quadrupole couplings lay typically 10% from the measured ones, but small ones can be far off, and in four salts with nearly degenerate d orbitals Fe's Mössbauer splittings were mostly 1.6 to 3 times too large."}, "notes": ["The gradients are for atoms at rest. Vzz is the tensor's principal value of largest size. A coupling is the size of eQVzz/h, for the isotope's tabulated quadrupole moment Q (Stone, IAEA, INDC(NDS)-0833, 2021).", "Spin–orbit coupling is left out, which can move the gradients at and beside Hf. In our tests it moved some heavy elements' by next to nothing, and Bi's in Bi₂Se₃ by over half.", "The gradients are those of the magnetic state, whose order, uneven filling of the orbitals or slight distortion can give a site a gradient or an asymmetry that the structure's symmetry forbids. Where it makes a site's atoms differ, the largest is given. An NQR line leaves out the hyperfine field of that order, which would split it."], "caution": "Some of these results are doubtful; see the notes after them.", "values": {"sites": {"Sc": {"Vzz_1e21_V_per_m2": 0.71, "asymmetry": 0.0, "isotope": "45Sc", "quadrupole_coupling_size_MHz": 3.76, "highest_NQR_line_MHz": 0.807}, "Hf": {"Vzz_1e21_V_per_m2": -3.19, "asymmetry": 0.99, "isotope": "177Hf", "quadrupole_coupling_size_MHz": 260, "highest_NQR_line_MHz": 49.8}, "Nb": {"Vzz_1e21_V_per_m2": 0.34, "asymmetry": 0.0, "Vzz_axis": "along c", "isotope": "93Nb", "quadrupole_coupling_size_MHz": 2.61, "highest_NQR_line_MHz": 0.434}, "Si": {"Vzz_1e21_V_per_m2": 1.9, "asymmetry": 0.39}}}, "structure": {"cell": {"a": 6.917, "c": 3.702}, "sites": [["Sc", "1a", 0, 0, 0], ["Hf", "4k", 0.182, 0.3343, 0.5], ["Nb", "1c", 0.5, 0.5, 0], ["Si", "4j", 0.1241, 0.6241, 0]], "relaxed_in": "r²SCAN", "starting_structure": "a calculated one, made by putting other elements into a structure from the Materials Project or the Crystallography Open Database and relaxing it with the learned potential PET-OMat"}, "ground_state": {"method": "r²SCAN", "program": "dft", "energy_above_hull_meV_per_atom": 30, "magnetic_order": "ferromagnetic"}, "notes_on_the_results": {"notes": ["By Löwdin's projections, Nb's d orbitals hold 4.38 electrons, and dxy + dx²−y² − (dxz + dyz)/2 − dz² is −0.06, with z along the axis of Vzz. These counts move charge from anions to cations, so they compare only between sites with like neighbours, and to about 0.03 electron. A positive imbalance makes Vzz more positive, but uneven p orbitals, which aren't counted, often outweigh it.", "At Sc, Hf and Si, a coarser mesh of k-points may change the gradient by up to a quarter, or by 0.04 × 10²¹ V/m² where it is small.", "Where the asymmetry is near 1, Vzz's sign and axis say little.", "The remaining notes are on the crystal's structure and ground state.", "DFT often gives a metal weak moments that the real one lacks, so this one's may not be real."]}, "run_times": {"this_property": ["r²SCAN single point with electric field gradients, 2 runs (10 atoms, spin-polarised): 49 s (1,078 k-points) and 92 s (2,160 k-points) on 16 vCPUs (AMD EPYC).", "r²SCAN single point (10 atoms, 450 k-points, spin-polarised): 28 s on 16 vCPUs (AMD EPYC).", "Together these used 45 vCPU-minutes."]}}